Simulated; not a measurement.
{"formula": "CuMnRhO6", "space_group": "C2/c", "property": "electric field gradients and quadrupole couplings", "method": {"name": "r²SCAN+U (U = 3 eV on Cu and 1.7 eV on Mn)", "program": "dft", "known_error": "In our tests on 74 crystals, none a known magnet or with a U, 83 quadrupole couplings lay typically 10% from the measured ones, but small ones can be far off, and in four salts with nearly degenerate d orbitals Fe's Mössbauer splittings were mostly 1.6 to 3 times too large."}, "notes": ["The gradients are for atoms at rest. Vzz is the tensor's principal value of largest size. A coupling is the size of eQVzz/h, for the isotope's tabulated quadrupole moment Q (Stone, IAEA, INDC(NDS)-0833, 2021). A site's number counts its element's sites in the structure's order.", "The gradients are those of the magnetic state, whose order, uneven filling of the orbitals or slight distortion can give a site a gradient or an asymmetry that the structure's symmetry forbids. Where it makes a site's atoms differ, the largest is given. An NQR line leaves out the hyperfine field of that order, which would split it.", "The remaining notes are on the crystal's structure and ground state.", "r²SCAN+U can choose the wrong magnetic order, or give one to a crystal that really has none.", "Where Cu is beyond divalent, the gap and the moments can be false: r²SCAN with a U gave both to LaCuO₃, whose films are paramagnetic metals (Wang et al., arXiv:2504.07369, 2025).", "With a U, an order of the d orbitals can distort a crystal far more than it really does."], "caution": "The crystal's structure or ground state is in some doubt; see the notes after the results.", "structure": {"cell": {"a": 5.051, "b": 8.37, "c": 8.664, "beta": 94.59}, "sites": [["Cu", "4a", 0, 0, 0], ["Mn", "4e", 0, 0.329, 0.25], ["Rh", "4e", 0, 0.666, 0.25], ["O", "8f", 0.125, 0.4953, 0.1316], ["O", "8f", 0.1554, 0.173, 0.1293], ["O", "8f", 0.1688, 0.1743, 0.6311]], "relaxed_in": "r²SCAN+U (U = 3 eV on Cu and 1.7 eV on Mn)", "starting_structure": "a calculated one from the Alexandria database"}, "values": {"sites": {"Cu": {"Vzz_1e21_V_per_m2": -17.3, "asymmetry": 0.1, "Vzz_axis": "at 89° to its shortest bond (to O)", "isotope": "63Cu", "quadrupole_coupling_size_MHz": 92.0, "highest_NQR_line_MHz": 46.1}, "Mn": {"Vzz_1e21_V_per_m2": 2.15, "asymmetry": 0.15, "isotope": "55Mn", "quadrupole_coupling_size_MHz": 17.1, "highest_NQR_line_MHz": 5.12}, "Rh": {"Vzz_1e21_V_per_m2": 2.87, "asymmetry": 0.62}, "O1": {"Vzz_1e21_V_per_m2": 3.24, "asymmetry": 0.23, "isotope": "17O", "quadrupole_coupling_size_MHz": 2.01, "highest_NQR_line_MHz": 0.596}, "O2": {"Vzz_1e21_V_per_m2": -8.47, "asymmetry": 0.49, "isotope": "17O", "quadrupole_coupling_size_MHz": 5.24, "highest_NQR_line_MHz": 1.51}, "O3": {"Vzz_1e21_V_per_m2": -6.87, "asymmetry": 0.51, "isotope": "17O", "quadrupole_coupling_size_MHz": 4.25, "highest_NQR_line_MHz": 1.22}}}, "ground_state": {"method": "r²SCAN+U", "program": "dft", "energy_above_hull_meV_per_atom": 145, "magnetic_order": "antiferromagnetic"}, "notes_on_the_results": {"notes": ["Among the atoms of Cu, Vzz lies along 2 different directions.", "By Löwdin's projections, Cu's d orbitals hold 9.18 electrons, and dxy + dx²−y² − (dxz + dyz)/2 − dz² is −0.60, with z along the axis of Vzz. These counts move charge from anions to cations, so they compare only between sites with like neighbours, and to about 0.03 electron. A positive imbalance makes Vzz more positive, but uneven p orbitals, which aren't counted, often outweigh it.", "The remaining notes are on the crystal's structure and ground state.", "The crystal's relaxation began in space group P-31c with 18 atoms in the primitive cell, and didn't keep that symmetry.", "The electrons with a U may settle in several states, and this is the lowest that a search found in this cell.", "The crystal has moments on Rh, which has no U, and in our tests on such compounds so narrow a gap in r²SCAN+U was typically a seventh of HSE06's.", "The ground state leaves out spin–orbit coupling, which is strong on Rh, and can change or remove the moments, and with them the order and any gap."]}, "run_times": {"this_property": ["r²SCAN+U single point with electric field gradients (36 atoms, 108 k-points, spin-polarised): 52 s on 16 vCPUs (AMD EPYC).", "r²SCAN+U single point (36 atoms, 108 k-points, spin-polarised): 52 s on 16 vCPUs (AMD EPYC).", "Together these used 28 vCPU-minutes."]}}